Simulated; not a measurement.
{"formula": "BiGe4Te5", "space_group": "Immm", "property": "Bader charges", "method": {"name": "r²SCAN+rVV10, with Bader's analysis of the density", "program": "our DFT code", "known_error": "In our tests on over 100 crystals, our DFT code's and VASP's mean charges of an element differed by 0.01 e in the median, and by about 0.3 e at most, in perchlorates, where our DFT code's match a calculation with all the electrons."}, "notes": ["A Bader charge is not an oxidation state: in a salt it's usually smaller, and in an alloy it also counts how the atoms share the space.", "Our own script averages the atoms' charges, and gives any maximum of the density on a bond between two like atoms of a non-metal or metalloid to those atoms.", "Electrons between the atoms, as in an electride, count as an atom's unless the density has a maximum there.", "The values leave out spin–orbit coupling."], "values": {"mean_charges_e": {"Bi": 0.54, "Ge": 0.4, "Te": -0.42}, "mean_basin_volumes_Å3": {"Bi": 27.9, "Ge": 20.7, "Te": 33.0}}, "structure": {"cell": {"a": 4.155, "b": 6.024, "c": 22.008}, "sites": [["Bi", "2a", 0, 0, 0], ["Ge", "4i", 0, 0, 0.2031], ["Ge", "4i", 0, 0, 0.3963], ["Te", "2d", 0.5, 0, 0.5], ["Te", "4j", 0.5, 0, 0.1104], ["Te", "4j", 0.5, 0, 0.3028]], "relaxed_in": "r²SCAN+rVV10", "starting_structure": "a calculated one from the Alexandria database"}, "ground_state": {"method": "r²SCAN+rVV10", "program": "our DFT code", "energy_above_hull_meV_per_atom": 121, "magnetic_order": "none"}, "notes_on_the_results": {"notes": ["The remaining notes are on the crystal's structure and ground state.", "Spin–orbit coupling takes the ground state's density of states at the Fermi level from 0.37 to 0.21 per eV per atom."]}, "run_times": {"this_property": ["Our DFT code, r²SCAN+rVV10 single point with Bader charges (10 atoms, 336 k-points): 15 s on 16 vCPUs (AMD EPYC)."]}}